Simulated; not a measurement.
{"formula": "SrMoN3", "space_group": "P1", "property": "point defect", "of": {"defect": "O on N's site", "site": ["N", "1a", 0.0642, 0.1056, 0.4229]}, "method": {"name": "HSE06 supercell at one k-point, with the atoms held where r²SCAN left them after a search in PBEsol, and corrected for its size", "program": "VASP 6.6.1, with our DFT code for the band gap and the permittivities, and pydefect 0.10.1 for the correction"}, "notes": ["Only the nearest neighbours are listed, so longer bonds may be left out."], "caution": "Some of these results are doubtful; see the notes after them.", "values": {"host_band_gap_eV": 1.42, "stable_charges": [1, 0], "further_charges_may_be_stable": true, "transition_levels": [{"charges": "+1/0", "above_valence_band_eV": 0.86, "below_conduction_band_eV": 0.56}]}, "structure": {"cell": {"a": 3.665, "b": 6.319, "c": 6.616, "alpha": 109.94, "beta": 96.42, "gamma": 90.7}, "sites": [["Sr", "1a", 0, 0, 0], ["Sr", "1a", 0.0637, 0.5366, 0.4672], ["Mo", "1a", 0.4763, 0.5125, 0.984], ["Mo", "1a", 0.5392, 0.037, 0.4802], ["N", "1a", 0.0642, 0.1056, 0.4229], ["N", "1a", 0.5127, 0.337, 0.1422], ["N", "1a", 0.5221, 0.8096, 0.1673], ["N", "1a", 0.5531, 0.8701, 0.6455], ["N", "1a", 0.6517, 0.3822, 0.6819], ["N", "1a", 0.9462, 0.4907, 0.8427]], "relaxed_in": "r²SCAN", "starting_structure": "a calculated one from the Alexandria database"}, "ground_state": {"method": "r²SCAN", "program": "our DFT code", "energy_above_hull_meV_per_atom": 54, "magnetic_order": "none"}, "notes_on_the_results": {"notes": ["Charges from +1 to −1 were calculated, in a supercell of 60 atoms whose images lie 9.7 Å apart. There, at one mean-value k-point, away from Γ, VASP relaxed twelve defect structures with PBEsol, and then, with r²SCAN, the best at each charge that the defect held. A relaxation stops, often at its first step in the second functional, once it is predicted to gain under 4 meV more in the first or 8 meV in the second, and that gain is counted. One that runs out of steps may have up to 50 meV left. The size correction (after Kumagai and Oba) uses a static permittivity of 13 to 22 by axis. Of three sites it is on the one that is lowest at a charge of +1, by 0.23 and 1.65 eV in PBEsol. Its other charges were started only there, and on another site its levels may differ. Of the six sites that N has, only three were calculated.", "VASP then ran HSE06 on four of the defect's structures and on the perfect cell, with the atoms held. Those are the states that were stable in r²SCAN or might become so, and the hybrid hasn't tested any other charge. The valence-band top is the perfect cell's highest level, moved by r²SCAN's step from its k-point to the true top, and the gap of 1.4 eV is HSE06's by our DFT code.", "A charge of −1 isn't counted, since its last carriers may belong to the host, and stay near the defect only in so small a cell. But it may be a real state of the defect.", "As the Fermi level rises through the gap, the defect's charge seems to go from +1 to 0, then −1. (+1/0) lies 0.86 eV above the valence-band top and 0.56 eV below the conduction-band bottom. (0/−1) isn't settled, and came out 1.29 eV above the valence-band top and 0.13 eV below the conduction-band bottom.", "Counting from the valence-band top, the study from r²SCAN's energies, in the same gap, has (+1/0) at 0.92 eV. That study's energy at a charge of 0 isn't plain r²SCAN's, whose self-interaction tends to spread a carrier. The trapped electron's energy is taken from its orbital, as calculated in the same structure without that carrier. Not all of that study's levels are settled.", "At a charge of +1, it has 2 Mo at 1.91 to 2.12 Å, where N had 2 Mo at 1.83 to 2.07 Å. At a charge of 0, with one unpaired electron and 50% of the atoms' spin on two Mo, it has 2 Mo at 1.99 to 2.08 Å, where N had 2 Mo at 1.83 to 2.07 Å. At a charge of −1, it has 2 Mo at 2.02 to 2.07 Å, where N had 2 Mo at 1.83 to 2.07 Å.", "At a charge of −1, HSE06 leaves a force of 0.8 eV/Å, net of any in the perfect cell, on an atom, so that state might gain up to some tenths of an eV by relaxing. With self-interaction taken out, the study in r²SCAN traps an electron 0.50 eV from the conduction-band bottom, at a charge of 0. Methods can differ by half an eV or more on such a carrier, even on one structure.", "At a charge of −1 the extra electrons spread widely from each of the search's usual starting structures that settled in PBEsol, whose conduction band lies too low. So four distorted starting structures were relaxed again at a k-point where that band lies 0.19 eV higher. None gave a settled structure with those electrons localised in the gap. A DX centre isn't ruled out.", "No starting structure put a second electron into the first one's distortion, so a state with two may lie lower than any here, which would deepen its level or add one.", "The remaining notes are on the crystal's structure and ground state.", "Learned potentials relaxed some other structures of this formula and put them higher, and DFT didn't calculate them, so one may still be lower.", "At its size, the gap in r²SCAN is typically 20 to 40% too narrow, by our tests, and can be under half the real one."], "on_the_method": {"known_error": "Twenty donors' levels were 0.13 eV from measured ones on average, but the eight deeper than 0.1 eV were 0.3 off and the worst 1.2."}}, "run_times": {"this_property": ["Our DFT code, r²SCAN single point (10 atoms, 60 k-points): 8 s on 4 vCPUs (AMD EPYC).", "Our DFT code, HSE06 single point with band energies (10 atoms, 128 k-points, bands at 4 k-points): 2.5 min on 16 vCPUs (AMD EPYC).", "Our DFT code, r²SCAN single point with band energies (10 atoms, 128 k-points, bands at 4 k-points): 14 s on 4 vCPUs (AMD EPYC).", "Our DFT code, r²SCAN DFPT Γ-point phonons, permittivity and Born charges with their ground state (10 atoms, 180 k-points, further k-points of its own for the field's response): 71 s on 16 vCPUs (AMD EPYC).", "pydefect, finite-size charge corrections, 20 runs: 2 to 3 s each on 4 vCPUs, summing to 45 s.", "Its runs, timed or not, include those on the perfect crystal, and the semilocal search for the defect's structures."]}}